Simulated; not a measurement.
{"formula": "Sc4IrGa12", "space_group": "Im-3m", "property": "orbital make-up of the electronic states", "method": {"name": "r²SCAN, with Löwdin's projections of the states", "program": "our DFT code", "known_error": "In our tests on 61 crystals, our DFT code and VASP agreed within 0.05 eV on a centre and 1 point on a share nine times in ten, but another choice of orbitals often changes a share by 10 to 60% of itself, and typically moves a centre by 0.1 eV, or by 0.3 for an early metal's d and 0.7 for a metal's p."}, "notes": ["Our DFT code projects the states on free atoms' orbitals, made orthogonal by Löwdin's method, and our own script averages over energy, so counts and shares are approximate.", "A shell's centre is the mean energy of the middle 80% of its filled states, over all its element's atoms, and its marks are the means around their 10% and 90% points. Its count includes its share of the bonds, so a formally empty shell has one too.", "Energies are from the Fermi level, and states are counted down to −12 eV, or −17 for Sc 3d, Ga 4s and Ga 4p. A shell may have gaps between its marks, so its centre is a mean and needn't be a level. Weight in a distant band can pull a mark far out, and the centre too.", "Densities of states are of both spins, and are converged to about 5%, except beside narrow peaks and in dips. Those at the Fermi level are averaged over about 0.1 eV, so beside a steep edge they take in its tail.", "The rest of the states lies in shells that aren't named, such as most elements' outer s, or in no orbital, as between the atoms. Most metals' empty p shells aren't projected on, so their neighbours' counts and shares take in part of that weight.", "The d shell of Sc is wide enough to take in part of the neighbours' states, so its weight in the filled states and at the Fermi level can be too high.", "These states are calculated without spin–orbit coupling, which would split Ir 5d."], "structure": {"cell": {"a": 8.321}, "sites": [["Sc", "8c", 0.25, 0.25, 0.25], ["Ir", "2a", 0, 0, 0], ["Ga", "12d", 0.25, 0, 0.5], ["Ga", "12e", 0.2942, 0, 0]], "relaxed_in": "r²SCAN", "starting_structure": "a calculated one from the Alexandria database"}, "values": {"filled_shells": {"Sc 3d": {"electrons_per_atom": 2.0, "centre_eV": -2.13, "lower_mark_eV": -6.2, "upper_mark_eV": -0.4}, "Ir 5d": {"electrons_per_atom": 8.1, "centre_eV": -3.16, "lower_mark_eV": -5.2, "upper_mark_eV": -1.2}, "Ga 4s": {"electrons_per_atom": 1.1, "centre_eV": -6.56, "lower_mark_eV": -10.4, "upper_mark_eV": -2.1}, "Ga 4p": {"electrons_per_atom": 2.2, "centre_eV": -3.78, "lower_mark_eV": -8.7, "upper_mark_eV": -0.8}}, "states_at_the_fermi_level_per_eV_per_atom": 0.27, "mean_states_per_eV_per_atom_in_ranges_from_the_fermi_level": {"−1.5 to 0 eV": 0.45, "−0.3 to 0 eV": 0.32, "0 to 0.3 eV": 0.22, "0 to 1.5 eV": 0.32}, "shares_at_the_fermi_level_percent": {"Ga 4p": 41, "Sc 3d": 37, "Ga 4s": 12, "Ir 5d": 6, "the rest": 4}, "states_at_the_fermi_level_per_eV_per_atom_of_its_element": {"Sc 3d": 0.42, "Ir 5d": 0.28, "Ga 4s": 0.045, "Ga 4p": 0.15}}, "ground_state": {"method": "r²SCAN", "program": "our DFT code", "energy_above_hull_meV_per_atom": 14, "magnetic_order": "none"}, "notes_on_the_results": {"notes": ["Within 1.5 eV of the Fermi level the density of states, per eV and atom and averaged over about 0.1 eV, is highest (0.70) at −1.30 eV. It stays above half of that from −1.63 to −0.23 eV, which reaches beyond those 1.5 eV. Within 1.5 eV of the Fermi level it is lowest (0.19) at +0.20 eV."]}, "run_times": {"this_property": ["Our DFT code, r²SCAN single point with density of states (17 atoms, 6×6×6 k-mesh, 11×11×11 k-mesh for the density of states): 22 s on 16 vCPUs (AMD EPYC)."]}}